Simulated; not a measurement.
{"material": "amorphous SiO₂/largely crystalline HfO₂ with an oxide layer of 50% Ce and 50% Sc", "family": "dipole layers between amorphous silica and largely crystalline hafnia", "design": {"dopant": "Sc", "codopant": "Ce", "share": 50}, "added_cations_1e14_per_cm2": {"Ce": 3.63, "Sc": 3.63}, "method": "Learned potentials made this structure. NEP89 quenched the two films, and PET-MAD relaxed them, and then, with every mass set to 25 u, melted the middle of the stack at 5000 K, held it at 3200 K for 4.5 ps, cooled it to 1400 K in 9 ps and then to 100 K, and relaxed it. r²SCAN at 500 eV (PAW, Γ point, dipole correction) then relaxed it for up to 12 steps, towards 0.12 eV/Å. Atoms tagged 0 stayed where the potentials put them, and those tagged 2 moved as one body. The undoped stacks' and crystalline oxides' values were calculated beforehand in the DFT code, with the same PAW files. A threshold shift is the vacuum step of a blank, which is the same stack with a layer of HfO₂, less this stack's.", "check_against_measurements": "This method missed its check: for six elements, differences between mean shifts were 0.32 V off, where 0.25 was allowed and predicting no change gives 0.44. That supports a large change's direction, and not its size. The other quantities are unchecked. No measured shift was compared for Ce. Measured with Sc alone, in other stacks: −0.05 V for a whole film of its oxide, with fixed charge taken out (Adachi et al., ECS Transactions 11(4), 157, 2007).", "limits": "There is no silicon channel, gate metal or fixed charge, and the layer was put at the interface by hand. The potentials have no explicit long-range electrostatics. PET-MAD's energies favour large dipoles more than r²SCAN's do, so it probably exaggerates differences between layers. The slab's free faces can set its gap. The melt's height is fixed by an assumed volume for each oxide, which the added thickness mostly repeats.", "note": "This is one small glass. Its step scatters from glass to glass by 0.6 to 1.2 V, depending on the layer, so only the mean of many is a prediction. A state's shares are as the DFT code divides it among the atoms, and another division would give other shares.", "zero_of_the_shifts": "The blank only adds HfO₂ to HfO₂, which should shift nothing, yet its vacuum step lies 0.26 ± 0.05 V from that of the stack with no layer, for an unknown cause. So the zero of these shifts is unsure by about that much, and those from the blank were mostly more negative than the measured ones.", "threshold_shift_of_all_cells_V": {"mean": -0.417, "standard_error": 0.062, "cells": 126, "mean_from_the_stack_with_no_layer": -0.152}, "r2SCAN": {"vacuum_step_hafnia_less_silica_eV": -0.954, "slab_gap_eV": 1.274, "highest_filled_state_shares": {"Si": 0.0, "O": 0.95, "Hf": 0.04, "Ce": 0.0, "Sc": 0.0}, "lowest_empty_state_shares": {"Si": 0.0, "O": 0.05, "Hf": 0.0, "Ce": 0.95, "Sc": 0.0}, "threshold_shift_V": -0.442, "largest_force_left_eV_per_angstrom": 0.095, "dopants": {"Ce": {"effective_coordination_number": 5.49, "oxygen_bond_angstrom": 2.274, "share_of_its_oxygens_on_Si": 0.2, "share_of_its_oxygens_on_Hf": 0.7}, "Sc": {"effective_coordination_number": 4.89, "oxygen_bond_angstrom": 2.081, "share_of_its_oxygens_on_Si": 0.19, "share_of_its_oxygens_on_Hf": 0.76}}, "Si_O_Si_bridges": 44, "oxygens_on_one_Si": 8, "O_O_bonds": 0}, "structure_from_the_learned_potentials": {"cell_angstrom": [10.5, 10.5, 29.0], "elements": "Si O O Si O O O O O O O O O O Si O O O O Si O Si O Si O O O Si O O Si O Si Si O O O O O Si O O Si Si Si Si Si O O O O O O Si Si O O O Si Si Si Si O O O O O O Si Si O O O O Hf O O Hf Hf O O Hf O O O O O Hf Hf O O Hf Hf O O Hf O O O O O Hf O O O Hf Hf Hf O O Hf O O O Hf O O O O O O O O Hf O Hf Hf Hf Hf O O O O O O O O Hf Hf Hf Hf O O O O Ce O O Ce Ce O O O Ce O Sc O O Sc O Sc O O O O Sc", "tags": "1001111100110100100000001010110110011001000101000001100100111100111110012212212222211111122211212111212122211212122211221122112121112212122211111111111111111111111111", "positions_angstrom": [[5.011, 5.806, 9.806], [6.033, 1.217, 6.346], [3.886, 8.082, 8.661], [5.483, 4.319, 12.291], [0.589, 9.177, 14.555], [1.314, 6.476, 11.67], [9.596, 0.689, 9.998], [5.738, 4.675, 10.743], [4.447, 2.524, 8.072], [1.002, 2.716, 5.309], [4.38, 3.113, 12.237], [10.448, 2.657, 11.507], [8.086, 0.843, 8.031], [1.555, 8.143, 9.835], [3.244, 1.565, 8.602], [6.092, 9.52, 7.878], [1.81, 4.876, 18.721], [9.304, 9.105, 8.08], [6.905, 5.936, 6.074], [1.547, 9.244, 5.912], [5.449, 5.414, 8.324], [9.769, 4.477, 8.541], [0.288, 3.91, 7.441], [2.596, 6.413, 6.035], [4.794, 5.775, 12.838], [10.462, 9.365, 5.633], [7.792, 9.218, 10.201], [6.982, 0.121, 7.048], [8.688, 5.621, 15.479], [3.346, 5.772, 9.989], [2.14, 1.703, 5.923], [8.506, 3.029, 15.084], [5.626, 7.095, 13.482], [4.805, 9.402, 8.849], [7.857, 9.764, 5.979], [9.027, 3.329, 9.429], [0.138, 8.96, 11.95], [8.753, 5.523, 7.851], [1.642, 5.239, 5.437], [2.987, 2.722, 11.522], [5.622, 3.816, 6.173], [9.032, 7.354, 6.016], [8.516, 5.862, 6.287], [0.674, 2.253, 12.894], [4.952, 2.414, 6.521], [10.182, 9.724, 13.32], [9.152, 8.893, 6.445], [4.192, 6.049, 6.016], [2.104, 0.169, 5.371], [2.278, 7.878, 5.33], [9.487, 4.816, 5.426], [2.976, 1.967, 10.116], [2.674, 8.613, 12.374], [5.515, 5.344, 6.688], [2.284, 7.912, 8.413], [5.278, 9.544, 10.401], [2.138, 6.531, 7.59], [2.01, 1.713, 7.56], [8.671, 10.177, 9.142], [1.457, 8.1, 11.478], [1.778, 5.396, 10.546], [9.188, 2.175, 10.604], [3.814, 0.082, 8.439], [1.738, 9.137, 7.516], [0.481, 5.147, 9.569], [8.578, 9.806, 13.408], [4.262, 3.116, 15.14], [7.948, 1.945, 11.613], [6.45, 8.475, 10.813], [0.465, 4.179, 5.851], [3.65, 2.209, 5.574], [6.578, 3.867, 13.369], [7.262, 10.131, 23.625], [2.014, 3.12, 23.642], [6.818, 8.1, 19.476], [2.014, 10.124, 23.63], [4.457, 6.616, 23.691], [3.475, 8.916, 18.708], [5.886, 3.12, 22.151], [9.701, 3.123, 23.688], [7.261, 3.127, 23.618], [0.641, 10.125, 22.158], [9.703, 6.627, 23.682], [6.358, 6.336, 14.727], [9.119, 0.329, 16.092], [0.016, 7.907, 17.25], [3.706, 0.328, 19.529], [5.604, 1.293, 19.374], [7.05, 4.753, 19.078], [2.013, 6.627, 23.641], [4.457, 3.114, 23.686], [0.643, 3.126, 22.167], [5.316, 7.424, 16.382], [1.656, 4.414, 16.091], [10.026, 4.874, 21.873], [7.365, 10.36, 16.833], [2.05, 8.372, 21.679], [1.591, 9.572, 18.419], [6.108, 9.967, 20.117], [6.748, 3.965, 17.245], [7.298, 8.374, 21.674], [10.331, 4.901, 19.373], [10.024, 8.376, 21.867], [5.455, 8.702, 18.075], [2.053, 4.877, 21.686], [8.556, 8.375, 23.256], [3.306, 1.367, 23.264], [9.386, 1.558, 19.576], [3.256, 7.008, 19.149], [7.3, 4.882, 21.67], [4.195, 1.303, 15.887], [4.456, 10.117, 23.689], [0.198, 1.499, 18.072], [9.703, 10.125, 23.682], [8.553, 1.375, 23.253], [7.296, 1.375, 21.667], [10.133, 5.263, 17.412], [6.703, 6.495, 17.652], [10.025, 1.378, 21.869], [4.77, 1.368, 21.867], [10.427, 0.91, 13.449], [8.724, 3.565, 19.414], [4.775, 4.871, 21.876], [3.305, 8.366, 23.264], [6.059, 3.176, 20.015], [7.055, 4.446, 15.357], [8.553, 4.874, 23.256], [2.208, 1.708, 19.192], [5.887, 10.12, 22.156], [0.608, 2.974, 20.09], [2.663, 1.501, 17.218], [10.368, 10.316, 20.141], [2.05, 1.379, 21.679], [4.773, 8.368, 21.873], [5.901, 6.372, 20.07], [7.263, 6.626, 23.635], [3.548, 3.059, 19.529], [0.644, 6.625, 22.164], [5.892, 6.621, 22.161], [3.308, 4.868, 23.269], [8.694, 6.987, 17.094], [3.353, 8.356, 16.731], [7.702, 0.983, 18.641], [6.34, 0.69, 15.158], [2.914, 0.046, 15.059], [0.797, 0.021, 16.489], [8.439, 8.755, 18.535], [2.106, 6.662, 14.813], [2.938, 4.684, 14.526], [1.961, 6.407, 17.122], [0.491, 6.71, 20.076], [7.342, 8.459, 16.17], [4.096, 5.806, 16.366], [7.875, 1.319, 13.74], [2.209, 1.805, 12.592], [3.313, 5.04, 19.931], [2.152, 4.099, 11.446], [8.571, 6.212, 19.17], [10.418, 8.519, 19.286], [5.439, 0.912, 17.452], [10.138, 4.164, 15.631], [5.931, 7.132, 10.064], [6.454, 7.976, 12.379], [0.676, 3.441, 13.974], [4.716, 8.088, 14.385], [2.7, 8.634, 14.347]]}, "structure_after_r2SCAN": {"cell_angstrom": [10.5, 10.5, 29.0], "elements": "Si O O Si O O O O O O O O O O Si O O O O Si O Si O Si O O O Si O O Si O Si Si O O O O O Si O O Si Si Si Si Si O O O O O O Si Si O O O Si Si Si Si O O O O O O Si Si O O O O Hf O O Hf Hf O O Hf O O O O O Hf Hf O O Hf Hf O O Hf O O O O O Hf O O O Hf Hf Hf O O Hf O O O Hf O O O O O O O O Hf O Hf Hf Hf Hf O O O O O O O O Hf Hf Hf Hf O O O O Ce O O Ce Ce O O O Ce O Sc O O Sc O Sc O O O O Sc", "tags": "1001111100110100100000001010110110011001000101000001100100111100111110012212212222211111122211212111212122211212122211221122112121112212122211111111111111111111111111", "positions_angstrom": [[4.999, 5.826, 9.79], [6.033, 1.217, 6.346], [3.886, 8.082, 8.661], [5.417, 4.322, 12.238], [0.456, 9.256, 14.455], [1.302, 6.494, 11.674], [9.594, 0.694, 9.997], [5.738, 4.691, 10.711], [4.447, 2.524, 8.072], [1.002, 2.716, 5.309], [4.371, 3.078, 12.149], [10.421, 2.702, 11.446], [8.086, 0.843, 8.031], [1.502, 8.11, 9.8], [3.244, 1.565, 8.602], [6.092, 9.52, 7.878], [1.649, 5.085, 18.59], [9.304, 9.105, 8.08], [6.905, 5.936, 6.074], [1.547, 9.244, 5.912], [5.449, 5.414, 8.324], [9.769, 4.477, 8.541], [0.288, 3.91, 7.441], [2.596, 6.413, 6.035], [4.7, 5.789, 12.74], [10.462, 9.365, 5.633], [7.793, 9.224, 10.185], [6.982, 0.121, 7.048], [8.55, 5.744, 15.326], [3.334, 5.794, 9.981], [2.14, 1.703, 5.923], [8.409, 3.128, 15.043], [5.516, 7.12, 13.385], [4.805, 9.402, 8.849], [7.857, 9.764, 5.979], [9.004, 3.322, 9.381], [0.032, 8.956, 11.867], [8.753, 5.523, 7.851], [1.642, 5.239, 5.437], [2.942, 2.726, 11.502], [5.622, 3.816, 6.173], [9.032, 7.354, 6.016], [8.516, 5.862, 6.287], [0.604, 2.296, 12.848], [4.952, 2.414, 6.521], [10.063, 9.774, 13.201], [9.152, 8.893, 6.445], [4.192, 6.049, 6.016], [2.104, 0.169, 5.371], [2.278, 7.878, 5.33], [9.487, 4.816, 5.426], [2.905, 1.969, 10.101], [2.584, 8.723, 12.272], [5.515, 5.344, 6.688], [2.284, 7.912, 8.413], [5.28, 9.557, 10.399], [2.138, 6.531, 7.59], [2.01, 1.713, 7.56], [8.674, 10.182, 9.135], [1.381, 8.12, 11.433], [1.767, 5.42, 10.538], [9.164, 2.188, 10.56], [3.814, 0.082, 8.439], [1.738, 9.137, 7.516], [0.468, 5.151, 9.574], [8.462, 9.881, 13.269], [4.099, 3.305, 14.996], [7.913, 1.989, 11.556], [6.453, 8.483, 10.784], [0.465, 4.179, 5.851], [3.65, 2.209, 5.574], [6.51, 3.891, 13.317], [7.088, 10.395, 23.415], [1.84, 3.384, 23.432], [6.664, 8.37, 19.33], [1.84, 10.388, 23.42], [4.283, 6.88, 23.482], [3.316, 9.126, 18.504], [5.712, 3.384, 21.941], [9.527, 3.387, 23.478], [7.087, 3.391, 23.409], [0.467, 10.389, 21.949], [9.529, 6.891, 23.472], [6.189, 6.383, 14.661], [8.877, 0.453, 15.92], [-0.212, 8.109, 17.064], [3.448, 0.512, 19.368], [5.307, 1.581, 19.203], [6.89, 5.002, 18.932], [1.84, 6.891, 23.431], [4.283, 3.378, 23.476], [0.469, 3.39, 21.958], [5.143, 7.56, 16.243], [1.492, 4.621, 15.969], [9.852, 5.138, 21.663], [7.138, 10.512, 16.75], [1.876, 8.636, 21.469], [1.402, 9.723, 18.161], [5.891, 10.239, 19.903], [6.587, 4.098, 17.149], [7.124, 8.638, 21.464], [10.168, 5.16, 19.224], [9.851, 8.64, 21.657], [5.302, 8.881, 17.899], [1.879, 5.141, 21.476], [8.382, 8.639, 23.046], [3.132, 1.631, 23.054], [9.165, 1.82, 19.378], [3.104, 7.216, 18.955], [7.126, 5.146, 21.46], [3.995, 1.486, 15.723], [4.283, 10.381, 23.479], [-0.039, 1.734, 17.834], [9.529, 10.389, 23.472], [8.379, 1.639, 23.043], [7.123, 1.639, 21.457], [9.966, 5.481, 17.272], [6.537, 6.627, 17.45], [9.851, 1.642, 21.659], [4.596, 1.632, 21.657], [10.334, 0.955, 13.377], [8.557, 3.827, 19.271], [4.601, 5.135, 21.666], [3.132, 8.63, 23.054], [5.843, 3.466, 19.833], [6.944, 4.531, 15.278], [8.379, 5.138, 23.046], [1.969, 1.896, 19.004], [5.713, 10.384, 21.946], [0.432, 3.201, 19.879], [2.432, 1.666, 17.017], [10.244, 10.593, 19.902], [1.876, 1.643, 21.469], [4.6, 8.632, 21.664], [5.734, 6.638, 19.868], [7.089, 6.89, 23.425], [3.402, 3.181, 19.267], [0.47, 6.889, 21.954], [5.718, 6.885, 21.951], [3.135, 5.132, 23.059], [8.484, 7.187, 16.876], [3.209, 8.556, 16.53], [7.478, 1.269, 18.46], [6.159, 0.87, 15.023], [2.745, 0.214, 14.893], [0.584, 0.22, 16.291], [8.207, 9.074, 18.291], [1.921, 6.844, 14.693], [2.764, 4.885, 14.389], [1.752, 6.629, 16.982], [0.331, 6.986, 19.855], [7.126, 8.618, 15.97], [3.874, 5.974, 16.25], [7.768, 1.401, 13.686], [2.143, 1.845, 12.58], [3.194, 5.229, 19.722], [2.15, 4.135, 11.461], [8.4, 6.527, 18.996], [10.203, 8.759, 19.074], [5.177, 1.046, 17.306], [10.002, 4.302, 15.547], [5.928, 7.149, 10.026], [6.432, 7.965, 12.339], [0.561, 3.472, 13.932], [4.57, 8.13, 14.219], [2.593, 8.789, 14.25]]}, "run_times": ["melt and quench of 2 cells with the learned potential PET-MAD, 64 runs (166 atoms): 2,159 to 4,455 s each on 4 vCPUs (AMD EPYC, Intel Xeon).", "r²SCAN relaxation, 127 runs (166 atoms): 387 to 5,953 s each on 16 vCPUs (AMD EPYC, Intel Xeon).", "HSE06 single point, 4 runs (166 atoms): 468 to 1,099 s each on 16 vCPUs (AMD EPYC, Intel Xeon)."]}